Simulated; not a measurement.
{"series": "Core levels of compounds of S, as free molecules", "what_changes": "the ligands", "about": "These values are gathered from the members' own records, and the series may have further members that aren't given here. A pair of members is compared in the methods that have both. The methods disagree on it if two put it in opposite orders, each by more than any stated margin, and it's otherwise too close to tell if one is within that margin. Signs are counted likewise. A percentage is null where the mean size is within the margin. Agreement between methods doesn't show that they're right.", "quantities": [{"quantity": "S 2p3/2 binding energy from the vacuum level, in eV", "methods_and_checks": ["Plane-wave PAW DFT in VASP 6.6.1, as the difference of total energies with and without a core hole, corrected on a surface for the hole's periodic images. Each functional takes the same structure, which r²SCAN+rVV10 in our DFT code relaxed, mostly from a learned potential's proposal. Each element's binding energies are tied to one measured line, so the functionals' agreement on their size shows little, and it's their changes between members that test them. The runs have a frozen core, and on our test molecules r²SCAN's 2p shifts of Al, Si, P and S were on average 6 to 7% larger than all-electron PySCF's, by up to 0.6 eV, and some metals' were off by as large a share or more. A small shift whose initial- and final-state parts nearly cancel can be off by a larger one. A member with unlike atoms of an element gives the sort that its note names. Unless the quantity names an element, that atom can be of another element from one member to the next, as the one that binds comes first. Outside metals each face has its own zero, its vacuum level, so a change of binding energy between faces includes that of their potentials, and spectra wouldn't show it as it stands. Members can differ in their site and coverage, and their own records have the known errors."], "members": [{"member": "SOCl2", "note": "2p3/2 of S bonded to O and 2 Cl", "r²SCAN": 174.39, "HSE06": 174.58, "RPBE": 174.09, "PBEsol": 174.16}, {"member": "SF4", "note": "2p3/2 of S bonded to 4 F", "r²SCAN": 177.4, "HSE06": 177.76, "RPBE": 176.99, "PBEsol": 177.05}, {"member": "SO2Cl2", "note": "2p3/2 of S bonded to 2 O and 2 Cl", "r²SCAN": 175.98, "HSE06": 176.18, "RPBE": 175.57, "PBEsol": 175.6}, {"member": "SF6", "note": "2p3/2 of S bonded to 6 F", "r²SCAN": 180.09, "HSE06": 180.39, "RPBE": 179.56, "PBEsol": 179.57}], "agreement": {"margin": 0.1, "all methods": {"on_each_member's_sign": {"agree": 4, "disagree": 0}, "on_each_pair's_order": {"agree": 6, "disagree": 0}}, "HSE06 against r²SCAN": {"on_each_member's_sign": {"agree": 4, "disagree": 0}, "on_each_pair's_order": {"agree": 6, "disagree": 0}, "mean_difference": 0.263, "mean_absolute_difference_as_percent_of_the_mean_size": 0.1, "mean_absolute_difference_in_changes_between_members_as_percent_of_their_mean_size": 3.3}, "RPBE against r²SCAN": {"on_each_member's_sign": {"agree": 4, "disagree": 0}, "on_each_pair's_order": {"agree": 6, "disagree": 0}, "mean_difference": -0.412, "mean_absolute_difference_as_percent_of_the_mean_size": 0.2, "mean_absolute_difference_in_changes_between_members_as_percent_of_their_mean_size": 3.7}, "PBEsol against r²SCAN": {"on_each_member's_sign": {"agree": 4, "disagree": 0}, "on_each_pair's_order": {"agree": 6, "disagree": 0}, "mean_difference": -0.37, "mean_absolute_difference_as_percent_of_the_mean_size": 0.2, "mean_absolute_difference_in_changes_between_members_as_percent_of_their_mean_size": 4.9}}}, {"quantity": "O 1s binding energy from the vacuum level, in eV", "methods_and_checks": ["Plane-wave PAW DFT in VASP 6.6.1, as the difference of total energies with and without a core hole, corrected on a surface for the hole's periodic images. Each functional takes the same structure, which r²SCAN+rVV10 in our DFT code relaxed, mostly from a learned potential's proposal. Each element's binding energies are tied to one measured line, so the functionals' agreement on their size shows little, and it's their changes between members that test them. The runs have a frozen core, and on our test molecules r²SCAN's 2p shifts of Al, Si, P and S were on average 6 to 7% larger than all-electron PySCF's, by up to 0.6 eV, and some metals' were off by as large a share or more. A small shift whose initial- and final-state parts nearly cancel can be off by a larger one. A member with unlike atoms of an element gives the sort that its note names. Unless the quantity names an element, that atom can be of another element from one member to the next, as the one that binds comes first. Outside metals each face has its own zero, its vacuum level, so a change of binding energy between faces includes that of their potentials, and spectra wouldn't show it as it stands. Members can differ in their site and coverage, and their own records have the known errors."], "members": [{"member": "SOCl2", "note": "1s of O bonded to S", "r²SCAN": 539.14, "HSE06": 539.06, "RPBE": 539.01, "PBEsol": 539.2}, {"member": "SO2Cl2", "note": "1s of O bonded to S", "r²SCAN": 539.52, "HSE06": 539.49, "RPBE": 539.35, "PBEsol": 539.55}], "agreement": {"margin": 0.1, "all methods": {"on_each_member's_sign": {"agree": 2, "disagree": 0}, "on_each_pair's_order": {"agree": 1, "disagree": 0}}, "HSE06 against r²SCAN": {"on_each_member's_sign": {"agree": 2, "disagree": 0}, "on_each_pair's_order": {"agree": 1, "disagree": 0}, "mean_difference": -0.055, "mean_absolute_difference_as_percent_of_the_mean_size": 0.0, "mean_absolute_difference_in_changes_between_members_as_percent_of_their_mean_size": 13.2}, "RPBE against r²SCAN": {"on_each_member's_sign": {"agree": 2, "disagree": 0}, "on_each_pair's_order": {"agree": 1, "disagree": 0}, "mean_difference": -0.15, "mean_absolute_difference_as_percent_of_the_mean_size": 0.0, "mean_absolute_difference_in_changes_between_members_as_percent_of_their_mean_size": 10.5}, "PBEsol against r²SCAN": {"on_each_member's_sign": {"agree": 2, "disagree": 0}, "on_each_pair's_order": {"agree": 1, "disagree": 0}, "mean_difference": 0.045, "mean_absolute_difference_as_percent_of_the_mean_size": 0.0, "mean_absolute_difference_in_changes_between_members_as_percent_of_their_mean_size": 7.9}}}, {"quantity": "Cl 2p3/2 binding energy from the vacuum level, in eV", "methods_and_checks": ["Plane-wave PAW DFT in VASP 6.6.1, as the difference of total energies with and without a core hole, corrected on a surface for the hole's periodic images. Each functional takes the same structure, which r²SCAN+rVV10 in our DFT code relaxed, mostly from a learned potential's proposal. Each element's binding energies are tied to one measured line, so the functionals' agreement on their size shows little, and it's their changes between members that test them. The runs have a frozen core, and on our test molecules r²SCAN's 2p shifts of Al, Si, P and S were on average 6 to 7% larger than all-electron PySCF's, by up to 0.6 eV, and some metals' were off by as large a share or more. A small shift whose initial- and final-state parts nearly cancel can be off by a larger one. A member with unlike atoms of an element gives the sort that its note names. Unless the quantity names an element, that atom can be of another element from one member to the next, as the one that binds comes first. Outside metals each face has its own zero, its vacuum level, so a change of binding energy between faces includes that of their potentials, and spectra wouldn't show it as it stands. Members can differ in their site and coverage, and their own records have the known errors."], "members": [{"member": "SOCl2", "note": "2p3/2 of Cl bonded to S", "r²SCAN": 206.42, "HSE06": 206.45, "RPBE": 206.32, "PBEsol": 206.42}, {"member": "SO2Cl2", "note": "2p3/2 of Cl bonded to S", "r²SCAN": 207.33, "HSE06": 207.38, "RPBE": 207.17, "PBEsol": 207.28}], "agreement": {"margin": 0.1, "all methods": {"on_each_member's_sign": {"agree": 2, "disagree": 0}, "on_each_pair's_order": {"agree": 1, "disagree": 0}}, "HSE06 against r²SCAN": {"on_each_member's_sign": {"agree": 2, "disagree": 0}, "on_each_pair's_order": {"agree": 1, "disagree": 0}, "mean_difference": 0.04, "mean_absolute_difference_as_percent_of_the_mean_size": 0.0, "mean_absolute_difference_in_changes_between_members_as_percent_of_their_mean_size": 2.2}, "RPBE against r²SCAN": {"on_each_member's_sign": {"agree": 2, "disagree": 0}, "on_each_pair's_order": {"agree": 1, "disagree": 0}, "mean_difference": -0.13, "mean_absolute_difference_as_percent_of_the_mean_size": 0.1, "mean_absolute_difference_in_changes_between_members_as_percent_of_their_mean_size": 6.6}, "PBEsol against r²SCAN": {"on_each_member's_sign": {"agree": 2, "disagree": 0}, "on_each_pair's_order": {"agree": 1, "disagree": 0}, "mean_difference": -0.025, "mean_absolute_difference_as_percent_of_the_mean_size": 0.0, "mean_absolute_difference_in_changes_between_members_as_percent_of_their_mean_size": 5.5}}}, {"quantity": "F 1s binding energy from the vacuum level, in eV", "methods_and_checks": ["Plane-wave PAW DFT in VASP 6.6.1, as the difference of total energies with and without a core hole, corrected on a surface for the hole's periodic images. Each functional takes the same structure, which r²SCAN+rVV10 in our DFT code relaxed, mostly from a learned potential's proposal. Each element's binding energies are tied to one measured line, so the functionals' agreement on their size shows little, and it's their changes between members that test them. The runs have a frozen core, and on our test molecules r²SCAN's 2p shifts of Al, Si, P and S were on average 6 to 7% larger than all-electron PySCF's, by up to 0.6 eV, and some metals' were off by as large a share or more. A small shift whose initial- and final-state parts nearly cancel can be off by a larger one. A member with unlike atoms of an element gives the sort that its note names. Unless the quantity names an element, that atom can be of another element from one member to the next, as the one that binds comes first. Outside metals each face has its own zero, its vacuum level, so a change of binding energy between faces includes that of their potentials, and spectra wouldn't show it as it stands. Members can differ in their site and coverage, and their own records have the known errors."], "members": [{"member": "SF4", "note": "1s of F bonded to S; the mean of 2 at 692.80 and 2 at 695.08 in r²SCAN", "r²SCAN": 693.94, "HSE06": 693.92, "RPBE": 693.71, "PBEsol": 693.89}, {"member": "SF6", "note": "1s of F bonded to S", "r²SCAN": 694.88, "HSE06": 694.89, "RPBE": 694.59, "PBEsol": 694.8}], "agreement": {"margin": 0.1, "all methods": {"on_each_member's_sign": {"agree": 2, "disagree": 0}, "on_each_pair's_order": {"agree": 1, "disagree": 0}}, "HSE06 against r²SCAN": {"on_each_member's_sign": {"agree": 2, "disagree": 0}, "on_each_pair's_order": {"agree": 1, "disagree": 0}, "mean_difference": -0.005, "mean_absolute_difference_as_percent_of_the_mean_size": 0.0, "mean_absolute_difference_in_changes_between_members_as_percent_of_their_mean_size": 3.2}, "RPBE against r²SCAN": {"on_each_member's_sign": {"agree": 2, "disagree": 0}, "on_each_pair's_order": {"agree": 1, "disagree": 0}, "mean_difference": -0.26, "mean_absolute_difference_as_percent_of_the_mean_size": 0.0, "mean_absolute_difference_in_changes_between_members_as_percent_of_their_mean_size": 6.4}, "PBEsol against r²SCAN": {"on_each_member's_sign": {"agree": 2, "disagree": 0}, "on_each_pair's_order": {"agree": 1, "disagree": 0}, "mean_difference": -0.065, "mean_absolute_difference_as_percent_of_the_mean_size": 0.0, "mean_absolute_difference_in_changes_between_members_as_percent_of_their_mean_size": 3.2}}}]}